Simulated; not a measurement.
{"formula": "Zr4AlGe", "space_group": "I422", "property": "relaxed structure and formation energy", "method": {"name": "r²SCAN", "program": "dft", "known_error": "On alloys and other crystals with few anions or none in our tests, it missed measured formation enthalpies by 0.05 eV per atom and volumes by 1.5% on average. Its competing phases and elements may have used any of our builds. Put on one zero, their energies agreed within 0.13 meV per atom in nine of ten, but about one magnetic run in fifty ended in another state."}, "notes": ["A learned potential took the relaxation's first steps, and DFT finished it. No distortion of lower symmetry was looked for, except any that an order of spins or orbitals brings, so the crystal may be unstable against one.", "The hull is built from a list of measured and predicted phases of these elements, in the same method. Most of those were relaxed by a learned potential and then loosely by DFT, which in a few left the potential's cell as it was.", "In our tests the cohesive energies of 22 transition metals missed by 0.4 eV per atom on average, and a compound carries its elements' errors in proportion.", "The states at the Fermi level are averaged over about 0.1 eV.", "The formation energy is relative to ω-Zr (lower in r²SCAN than its usual form), fcc Al and diamond Ge."], "structure": {"cell": {"a": 6.74, "c": 5.404}, "sites": [["Zr", "8j", 0.1538, 0.6538, 0.25], ["Al", "2a", 0, 0, 0], ["Ge", "2b", 0, 0, 0.5]], "relaxed_in": "r²SCAN", "before_relaxation": {"source": "a calculated one, made by putting other elements into a structure from the Materials Project or the Crystallography Open Database and relaxing it with the learned potential PET-OMat", "space_group": "I422", "cell": {"a": 6.715, "c": 5.441}, "sites": [["Zr", "8j", 0.1537, 0.6537, 0.25], ["Al", "2a", 0, 0, 0], ["Ge", "2b", 0, 0, 0.5]]}}, "values": {"formation_energy_eV_per_atom": -0.602, "energy_above_hull_meV_per_atom": 3, "cohesive_energy_eV_per_atom": 5.64, "band_gap_eV": 0.0, "states_at_fermi_level_per_eV_per_atom": 0.75, "unenhanced_sommerfeld_coefficient_mJ_per_K2_per_mol_of_atoms": 1.76, "density_g_per_cm3": 6.28, "volume_Å3_per_atom": 20.46, "magnetic_order": "none", "dimensions_of_bonding": 3, "is_polar": false, "nearest_neighbours_Å": {"Al–Ge": 2.7, "Zr–Al": 2.89}, "neighbours": {"Zr": "2 Al at 2.89 Å, 2 Ge at 2.89 Å and 11 Zr at 2.93 to 3.61 Å", "Al": "2 Ge at 2.70 Å and 8 Zr at 2.89 Å", "Ge": "2 Al at 2.70 Å and 8 Zr at 2.89 Å"}, "lowest_mixture_of_other_formulas": [{"formula": "Zr2Ge", "space_group": "I4/mcm", "share_of_atoms": 0.5, "formation_energy_eV_per_atom": -0.806, "structure_is_by_analogy": true}, {"formula": "Zr3Al", "space_group": "Pm-3m", "share_of_atoms": 0.267, "formation_energy_eV_per_atom": -0.309, "structure_is_from": "the Materials Project"}, {"formula": "Zr4Al3", "space_group": "P6/mmm", "share_of_atoms": 0.233, "formation_energy_eV_per_atom": -0.512, "structure_is_from": "the Materials Project"}], "energy_above_that_mixture_meV_per_atom": 3}, "notes_on_the_results": {"notes": ["Another structure of this formula, one from Alexandria in space group P4/mcc, lies 18 meV per atom above the crystal.", "No lower state came from starting with parallel or opposed spins."]}, "run_times": {"relaxation_and_ground_state": ["The learned potential PET-MAD, first guess at the structure, which DFT may not use (6 atoms): 14 s on 4 vCPUs (AMD EPYC).", "r²SCAN single point, 11 runs: from 8 s (6 atoms, 256 k-points, light settings) to 20 s (6 atoms, 256 k-points, spin-polarised, light settings) on 4 vCPUs (AMD EPYC), summing to 2.4 min.", "r²SCAN relaxation (6 atoms, 7×7×7 k-mesh, 5 steps): 12 s on 4 vCPUs (AMD EPYC).", "r²SCAN single point with band energies (6 atoms, 320 k-points, bands at 163 k-points): 18 s on 4 vCPUs (AMD EPYC).", "Together these used 12 vCPU-minutes."]}}